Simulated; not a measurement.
{"formula": "TlGaCl4", "space_group": "Pnma", "property": "dielectric response", "method": {"name": "r²SCAN perturbation theory for the field, and r²SCAN+rVV10 finite displacements for the vibrations, at 0 K", "program": "dft", "known_error": "In our tests against measurements, in r²SCAN, electronic permittivities of main-group and closed-shell compounds were typically 4% too high (65 crystals)."}, "notes": ["The indices and the reflectance, at normal incidence, hold well below the gap and above the vibrations, and the polarisability is by Clausius and Mossotti's relation. A single permittivity is a mean over directions, and the single index and the reflectance follow from the mean electronic permittivity. The principal indices are listed lowest first, and the birefringence is their spread.", "Tensors have x along a and y in the plane of a and b, and a Born tensor is that of the atom at its site's listed position, with a row for each direction of the field. An element's sites are numbered in the structure's order.", "The listed frequencies are harmonic, at Γ and transverse, with each degenerate set given once, and a negative one is imaginary. Stability away from Γ wasn't calculated.", "The values leave out spin–orbit coupling.", "The remaining notes are on the crystal's structure and ground state.", "Without spin–orbit coupling, the gap in r²SCAN+rVV10 of a halide of Tl or Pb is typically about 10% too narrow.", "With spin–orbit coupling a gap in r²SCAN+rVV10 is usually too narrow, so it needn't be nearer the real one than the gap without."], "values": {"static_permittivity": null, "electronic_permittivity": 3.15, "ionic_permittivity": null, "refractive_index": 1.77, "principal_refractive_indices": [1.752, 1.765, 1.806], "birefringence": 0.054, "reflectance_below_the_gap": 0.078, "electronic_polarisability_Å3_per_formula_unit": 17.0, "static_permittivity_tensor": null, "electronic_permittivity_tensor": [[3.26, 0, 0], [0, 3.11, 0], [0, 0, 3.07]], "born_charges_e": [{"site": "Tl", "mean": 1.78, "tensor": [[2.19, 0, 0.05], [0, 1.62, 0], [-0.08, 0, 1.55]]}, {"site": "Ga", "mean": 2.6, "tensor": [[2.53, 0, 0.05], [0, 2.81, 0], [-0.08, 0, 2.46]]}, {"site": "Cl1", "mean": -1.06, "tensor": [[-1.18, 0, 0.4], [0, -0.76, 0], [0.37, 0, -1.23]]}, {"site": "Cl2", "mean": -1.03, "tensor": [[-1.38, 0, 0.57], [0, -0.66, 0], [0.58, 0, -1.06]]}, {"site": "Cl3", "mean": -1.15, "tensor": [[-1.08, -0.02, 0.04], [-0.01, -1.5, 0.41], [0.08, 0.4, -0.86]]}], "infrared_active_frequencies_cm-1": [-22, 13, 23, 38, 47, 53, 56, 59, 67, 75, 91, 116, 125, 126, 135, 150, 150, 156, 168, 346, 352, 360, 368, 378, 383, 393], "permittivity_that_each_adds": null, "other_optical_frequencies_cm-1": [-17, -15, -11, 18, 25, 31, 35, 37, 42, 44, 49, 54, 55, 55, 55, 60, 66, 69, 71, 77, 81, 83, 115, 120, 120, 123, 130, 130, 145, 148, 151, 155, 158, 173, 347, 350, 362, 367, 370, 370, 380, 381, 388], "highest_polar_longitudinal_frequency_cm-1": 401}, "structure": {"cell": {"a": 10.564, "b": 6.959, "c": 9.275}, "sites": [["Tl", "4c", 0.1923, 0.25, 0.2113], ["Ga", "4c", 0.066, 0.25, 0.6869], ["Cl", "4c", 0.2409, 0.25, 0.5625], ["Cl", "4c", 0.3971, 0.25, 0.9471], ["Cl", "8d", 0.0675, -0.0016, 0.8275]], "relaxed_in": "r²SCAN+rVV10", "starting_structure": "a calculated one from the Materials Project"}, "ground_state": {"method": "r²SCAN+rVV10", "program": "dft", "energy_above_hull_meV_per_atom": 0, "magnetic_order": "none"}, "notes_on_the_results": {"notes": ["The static permittivity is too unsure to count as a result. A vibration at Γ is imaginary, at 22i cm⁻¹, so in r²SCAN+rVV10 the crystal would distort, unless zero-point motion or heat holds it. The ions' response holds only at a minimum. Moving the atoms along the vibration at 22i cm⁻¹ would lower the space group to Pna2_1. From the electrons and the real vibrations alone, the static permittivity would be 13.3 along a, 6.74 along b and 10.7 along c, with a mean of 10.2. That leaves out a polar vibration that came out imaginary or at zero, so a real crystal's value may be far higher for a field along that vibration's dipole.", "The lowest optical vibration's kinetic energy is 69% Cl and 25% Tl, and the highest one's 61% Cl and 39% Ga.", "By site, the lowest vibration's kinetic energy is 28% Cl2, 25% Tl, 21% Cl3 and 20% Cl1.", "The structure's symmetry forbids piezoelectricity."]}, "run_times": {"this_property": ["r²SCAN+rVV10 finite-difference Γ-point phonons with their ground state (24 atoms, 16 k-points): 2.1 min on 16 vCPUs (AMD EPYC).", "r²SCAN DFPT permittivity and Born charges with their ground state (24 atoms, 16 k-points, further k-points of its own for the field's response): 33 s on 16 vCPUs (AMD EPYC).", "Together these used 42 vCPU-minutes."]}}